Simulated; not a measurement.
{"formula": "La4Ge3S12", "space_group": "R3c", "property": "spontaneous polarisation and its reversal", "method": {"name": "r²SCAN, by the Berry phase along a path from a relaxed non-polar structure, at 0 K", "program": "The DFT code, with our own scripts for that structure, the path, the branch and the barrier", "known_error": "The error of these figures isn't known, since our tests against measurement counted no such run."}, "notes": ["Of six far references that were found, DFT was given only the two that a learned potential, PET-OMat, chose after relaxing each itself. No value here is the potential's.", "References were sought only in the crystal's primitive cell. An antipolar order that needs a larger cell wasn't tried, and could lie far lower, even below the crystal.", "The search can miss a real ferroelectric, as in our tests it did NaNO₂, which reverses by turning its groups.", "The remaining notes are on the crystal's structure and ground state.", "The gap in r²SCAN is typically 20 to 30% too narrow, by our tests."], "caution": "Some of these results are doubtful; see the notes after them.", "structure": {"cell": {"a": 19.599, "c": 8.142}, "sites": [["La", "6a", 0, 0, 0], ["La", "18b", 0.0032, 0.2311, 0.2056], ["Ge", "18b", 0.1462, 0.4667, 0.3222], ["S", "18b", 0.0633, 0.3946, 0.5182], ["S", "18b", 0.0857, 0.2011, 0.501], ["S", "18b", 0.1242, 0.0606, 0.7506], ["S", "18b", 0.1539, 0.3794, 0.1645]], "relaxed_in": "r²SCAN", "starting_structure": "a calculated one from the Materials Project"}, "values": {"spontaneous_polarisation_μC_per_cm2": null, "switching_barrier_upper_bound_meV_per_atom": null, "polar_well_depth_upper_bound_meV_per_atom": null, "ideal_switching_field_upper_bound_MV_per_cm": null}, "ground_state": {"method": "r²SCAN", "program": "dft", "energy_above_hull_meV_per_atom": 0, "magnetic_order": "none"}, "notes_on_the_results": {"notes": ["This run failed a check, so its figures are only in these notes, as calculated, and aren't given as values. The route that was found is so long and so high that it says little of the crystal's own polarisation.", "The polarisation came out as 21.9 μC/cm², along +c. The polarisation is the change from the reference, a non-polar structure halfway to the reversed crystal, on the one branch that the Berry phase follows over 11 points of a path from there to the crystal, which are interpolated and not relaxed. It is the charge that this route carries, and one that moves other atoms, or turns whole molecules, can give another size or the opposite sign.", "Relaxed with its symmetry held, the reference has space group R-3c, and came out 180 meV per atom above the crystal.", "With its own axes and origin, it has a = 20.483 Å and c = 8.197 Å, with La at 6b (0, 0, 0), La at 18e (0.2201, 0, 0.25), Ge at 18e (0.8051, 0, 0.25), S at 36f (0.0454, 0.4423, 0.5872) and S at 36f (0.0679, 0.1593, 0.6015).", "From the reference to the crystal, the crystal's sites move along the polarisation by La1 +0.81, La2 +0.45, Ge +0.04, S1 +0.25, S2 −0.01, S3 −0.39 and S4 +0.15 Å, measured from the mean of the S atoms. The largest shift in any direction is 1.18 Å, of S.", "Barrier to reversal: 180 meV per atom, since the reference is the top of the path. Another route could be easier.", "Ideal switching field: 81.3 MV/cm, from the path's steepest slope of the energy against the polarisation, with the whole crystal turning over at once. Real crystals switch at far lower fields, by moving the walls between domains, if they don't break down first.", "The path has a gap at every point that was calculated, and the reference's is 0.95 eV.", "Another reference, in space group C2/c, lies 240 meV per atom above the crystal. It gives no polarisation, since it has no gap, or one under 0.15 eV, in r²SCAN (whose gaps are usually too narrow).", "The search found only far references, which take a large shear, or a shift of over 1.2 Å for some atom or 0.56 Å as a root mean square. A real crystal may well not switch by so long a route."]}, "run_times": {"this_property": ["The learned potential PET-OMat, screening of polarisation-switching paths (38 atoms, 6 paths): 42 s on 4 vCPUs (AMD EPYC).", "r²SCAN relaxation, 4 runs (38 atoms): from 20 s (28 k-points, 2 steps) to 55 s (45 k-points, 2 steps) on 16 vCPUs, summing to 2.2 min.", "r²SCAN single point, 2 runs (38 atoms): 24 s (54 k-points) and 61 s (100 k-points) on 16 vCPUs.", "r²SCAN single point with band energies, 4 runs (38 atoms): from 24 s (28 k-points, bands at 3 k-points) to 1.7 min (60 k-points, bands at 92 k-points) on 16 vCPUs (Intel Xeon), summing to 3.8 min.", "r²SCAN single point with Berry-phase polarisation, 9 runs (38 atoms, 3×3×3 k-mesh): 13 to 41 s each on 16 vCPUs (Intel Xeon), summing to 2.8 min.", "r²SCAN single point with Berry-phase polarisation, 2 runs (38 atoms, 3×3×3 k-mesh): 44 to 45 s each on 4 vCPUs (Intel Xeon).", "Together these used 2.9 vCPU-hours."]}}